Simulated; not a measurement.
{"formula": "Nb2V3Mn", "space_group": "R-3m", "property": "magnetic ordering temperature, exchange couplings and magnons", "method": {"name": "r²SCAN linear response, with a classical Monte Carlo", "program": "The DFT code and UppASD 6.0.2"}, "notes": ["The spins are turned slightly, with all the electrons free to relax, and the energy is mapped on E = −Σ J e·e over pairs of unit vectors, so a positive J favours parallel spins.", "The model leaves out anisotropy, which can hold a collinear order against a small gain.", "The Curie–Weiss temperature is much rougher than an ordering temperature, and can have the wrong sign where couplings compete.", "A coupling's neighbours are the number of such pairs that an atom of its first site has, on average."], "caution": "Some of these results are doubtful; see the notes after them.", "structure": {"cell": {"a": 5.044, "c": 11.937}, "sites": [["Nb", "6c", 0, 0, 0.3745], ["V", "9d", 0.5, 0, 0.5], ["Mn", "3a", 0, 0, 0]], "relaxed_in": "r²SCAN", "starting_structure": "a calculated one from the Alexandria database"}, "values": {"neel_temperature_K": null, "mean_field_temperature_K": null, "curie_weiss_temperature_K": -18, "model_keeps_the_order": false, "magnon_bandwidth_meV": null, "mean_spins_by_hirshfeld_partitioning_μB": {"Mn": 0.87}, "chief_couplings": [{"pair": "Mn–Mn", "distance_Å": 4.93, "neighbours": 6, "spins": "33% opposed", "J_meV": 1.2}, {"pair": "Mn–Mn", "distance_Å": 5.04, "neighbours": 6, "spins": "67% opposed", "J_meV": -1.12}, {"pair": "Mn–Mn", "distance_Å": 7.05, "neighbours": 6, "spins": "opposed", "J_meV": -0.93}, {"pair": "Mn–Mn", "distance_Å": 8.47, "neighbours": 6, "spins": "67% opposed", "J_meV": 0.7}, {"pair": "Mn–Mn", "distance_Å": 8.74, "neighbours": 6, "spins": "67% opposed", "J_meV": -0.25}, {"pair": "Mn–Mn", "distance_Å": 11.94, "neighbours": 2, "spins": "opposed", "J_meV": -0.73}, {"pair": "Mn–Mn", "distance_Å": 12.96, "neighbours": 12, "spins": "33% opposed", "J_meV": -0.2}]}, "ground_state": {"method": "r²SCAN", "program": "dft", "energy_above_hull_meV_per_atom": 0, "magnetic_order": "antiferromagnetic", "kind_of_order_is_decided_in_this_method": false}, "notes_on_the_results": {"notes": ["In this calculation it is a metal. The moment on V (0.28 μB) counts as induced, and not as a spin. Induced moments are by Hirshfeld's partitioning. The spins of Mn are given the atoms' own moments, by Hirshfeld's partitioning, since the DFT code's figure for the moment that turns with each is much smaller, or of the other sign. The magnons depend on that choice, and are rough.", "All of one atom's couplings add up to: Mn +10.2 meV. In such a sum each counts as positive where it favours this order. The model fades them out between 12 and 24 Å, and each sum is of the faded ones, though the chief couplings are given whole. Couplings that aren't listed change these sums markedly. Pairs that the crystal's symmetry relates have different couplings in this order, which no Heisenberg model on a rigid lattice would give. The couplings are therefore averaged, and then add up to: Mn +11.3 meV. In the model, parallel spins lie 7.9 meV per spin above this order, with the structure held.", "In the model this order is stable against every small turn, so no spiral, canting or other order lies lower. That is for the averaged couplings. With those that were calculated, a small turn lowers this order's energy markedly, so a canted state or another order may lie lower.", "In a classical Monte Carlo (UppASD) it orders at 30 K, against 44 K in mean field. Moments this small change their size as they turn, which the model leaves out, so the temperatures may be wrong by a factor of two or more. Couplings that oppose this order cancel 52% of those that favour it. The Monte Carlo's figure is sensitive to errors in that share.", "Magnons, by UppASD's linear spin-wave theory without anisotropy: their band is 41 meV wide, and long waves travel at 17 km/s in the fastest direction. The long waves' speed in the slowest direction couldn't be settled. The higher magnons would be broadened by the electrons' spin flips. The model holds these small moments at a fixed size, so its magnons may be far off.", "Since the couplings that were calculated leave this order far from stable, neither its ordering temperatures nor its magnons count as values.", "The response is on a k-mesh of 500 points, with a smearing of 0.1 eV.", "A metal's distant couplings converge slowly. In our test on 142 metals of up to 16 atoms, by the force theorem, a k-mesh 1.5 times as fine, with the couplings faded out by 36 Å, changed the mean-field temperature by a median 1%. It changed those stiffnesses and magnon speeds that we would give as values by a median 3%, and one in ten by over 14%, and it reversed the order's stability against small turns in 9 of the metals.", "The state that began with all its spins parallel has lost its moments, and lies 1.2 meV per spin above this order in r²SCAN, which is far less than parallel spins do in the model. The long magnons' speed rests on that energy, so the model's is doubtful.", "The remaining notes are on the crystal's structure and ground state.", "The magnetic order is undecided, since the lowest states are too close to rank with confidence. DFT often gives a metal weak moments that the real one lacks, so this one's may not be real."]}, "run_times": {"this_property": ["r²SCAN single point (12 atoms, 96 k-points, spin-polarised, light settings): 21 s on 4 vCPUs (AMD EPYC).", "r²SCAN single point with exchange couplings (12 atoms, 500 k-points, spin-polarised): 6.5 min on 16 vCPUs (Intel Xeon).", "UppASD, classical Heisenberg Monte Carlo temperature scan with the model's ground state and spin waves (2 spins and 652 couplings per cell, supercells of some thousands of spins): 5.0 min on 2 vCPUs (AMD EPYC).", "Together these used 1.9 vCPU-hours."]}}